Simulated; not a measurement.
{"property": "binding of a point defect to a dislocation", "host": "Si", "host_structure": "diamond-cubic", "dislocation": "perfect screw dislocation", "burgers_vector": "1/2⟨110⟩, 3.85 Å long", "line": "⟨110⟩", "form": "glide set, reconstructed with a double period, which in r²SCAN lies 0.08 eV/Å above the lowest form found", "defect": "Ga in place of Si", "series": ["Substitutes for Si, and its vacancy, at the perfect screw dislocation (glide set) in Si, by defect", "Ga in place of Si at the dislocations of Si, by dislocation", "Substitutional Ga at the perfect screw dislocation (glide set) in diamond-cubic elements, by host"], "definition": "The defect's energy in the perfect crystal less that at its best place found at the core, each over the same cell without it, so that a positive value means attraction. The defect is defined by the atoms added and removed, and may take any shape. The main value has the Fermi level at the middle of each method's own gap, and on each side the charge that HSE06 makes stable there, among those found. The cores' own bands keep their filling.", "cell": "A periodic cell of 576 atoms, 15.4 Å long along the line, has two straight dislocations of opposite sign. Each lies 19 Å from the nearest other, and the cell was strained to cancel its mean stress, except along the line. They were begun undissociated, and the cell is too small for widely split partials. One dislocation takes the defect.", "method": "Plane-wave PAW DFT in our DFT code, at 0 K, with no vibrations or spin–orbit coupling. Every run has a cutoff of 330 eV (the middle of its fade, and below the program's default for many elements) and Gaussian smearing of 0.01 eV. r²SCAN relaxed the structures, at its own lattice. The values in HSE06 and a dielectric-dependent r²SCAN hybrid (8.5% exact exchange, which is 1/ε∞ in r²SCAN) are single points on those. Each supercell's energy follows our DFT code's search for lower electronic states, magnetic ones included. The reference is a perfect supercell of 576 atoms with the same length along the line. Forces are under 0.02 eV/Å, at the k-point (¼, ¼, ¼). Charged cells have Kumagai and Oba's correction, with r²SCAN's static permittivity (a mean of 11.7), and the two cells are aligned by the potential at the atoms farthest from the cores. A charge counts only where our own test finds its carriers bound to the defect, and not spread through the cell or along a core. A carrier that only a hybrid's own relaxation would trap is missed.", "search": "At the core the learned potential PET-MAD made 63 relaxations, from unlike sites and from random leaps. At each charge of the main search another learned potential relaxed 41 starts. DFT relaxed 14 structures: the lowest of those and some sites picked for their strain or bonding, and at other charges its own lowest and some with a bond opened. The perfect crystal was searched likewise, with 3 in DFT.", "known_errors": "This kind of calculation missed its small check against measurements. In Si, r²SCAN binds neutral O 44% and neutral B 90% more strongly than measured, and neutral Au 53% more weakly, though measurements average over sites. A weaker check of sites, mostly against images of nitride alloys, passed with 9 of 10: in eight cases in GaN, AlN and diamond (four from one experiment) r²SCAN puts the solute on the observed side of the core, as its size alone would, and in GaN it picks the dislocation that gathers more Al, but not the one that gathers more Mg. Binding energies in other hosts, and the charge levels, are unchecked. In 15 repeats, a cell with 1.8 times the atoms changed r²SCAN's binding by 0.025 eV (3%) on average, and by up to 0.08 eV (20%) for a charged dopant in GaAs. In 5, a longer line changed it by 0.016 eV (1%) on average. In 29 random cases, two searches from different seeds, one twice as wide and neither with exchanges of atoms, gave main values within 0.05 eV in 25. For a vacancy and an interstitial in SiC they differed by 0.6 and 0.7 eV (19 and 66%). In 6 cases the energy at some charge differed by over 0.1 eV, so the other charges and the levels are less sure. On 67 bindings in 14 semiconductors, r²SCAN in VASP differed by 0.024 eV (2%) on average, and at most by 0.18 eV (43%), for Cu in InP. That leaves out five in which VASP ended in another spin state, and those in which it gave no value. In 58 tests of r²SCAN, PBEsol and RPBE on small cells, these settings gave forces within 0.5% of those at 600 eV with the default cores.", "charge": {"at_the_core": -1, "in_the_perfect_crystal": -1}, "binding_energy_eV": {"r²SCAN": 0.24, "HSE06": 0.27, "dielectric-dependent r²SCAN hybrid": 0.25}, "agreement": "All find attraction. They span 0.03 eV, or 12% of their mean size.", "by_charge": {"+1": {"r²SCAN at the core": "leaves holes in a band", "r²SCAN in the perfect crystal": "leaves holes in a band"}, "0": {"r²SCAN at the core": "4 Si at 2.41–2.47 Å, 1.0 μB, but not stable while the clean core is neutral, so the core itself may hold these carriers", "r²SCAN in the perfect crystal": "leaves holes in a band"}, "−1": {"r²SCAN at the core": "4 Si at 2.36–2.55 Å, 0.0 μB", "r²SCAN in the perfect crystal": "4 Si at 2.38 Å, 0.0 μB", "binding_eV": {"r²SCAN": 0.24, "HSE06": 0.27}}}, "charge_levels": {"about": "Transitions between the charges that count, in eV above the perfect crystal's valence edge, so with no shallow, hydrogen-like ones. HSE06 has only the charges that r²SCAN makes stable in or near its gap, at the core or in the crystal. The core's are given only within the window in which the clean core stays neutral, as judged by the clean array's bands and by opening a bond to trap two carriers.", "r²SCAN": {"crystal's_gap": 0.77, "in_the_perfect_crystal": "none found", "window": [0.21, 0.57], "at_the_core": "none found", "binding_eV_with_the_Fermi_level_at_the_window's_ends": [0.24, 0.24]}, "HSE06": {"crystal's_gap": 1.15, "in_the_perfect_crystal": "none found", "window": [0.22, 0.95], "at_the_core": "none found", "binding_eV_with_the_Fermi_level_at_the_window's_ends": [0.28, 0.27]}}, "by_place": {"about": "r²SCAN's binding at each unlike place that it relaxed, with the charge −1 there and in the perfect crystal.", "columns": ["x from the core's middle (Å)", "y", "the clean site's volume (% over the crystal's)", "nearest atoms", "binding (eV)"], "rows": [[0.8, -0.6, 4.7, "4 Si at 2.36–2.55 Å", 0.24], [0.8, -0.5, 4.5, "4 Si at 2.35–2.54 Å", 0.24], [-2.8, -0.3, 4.8, "4 Si at 2.38–2.45 Å", 0.2], [0.6, -2.7, 4.9, "4 Si at 2.39–2.44 Å", 0.2], [2.7, 2.6, 1.9, "4 Si at 2.33–2.50 Å", 0.17], [-9.4, -9.8, 0.1, "4 Si at 2.38 Å", 0.0, "between the dislocations"], [-4.1, 0.4, -3.7, "4 Si at 2.33–2.43 Å", -0.05]]}, "structures_in_r²SCAN": {"about": "Of the main states. Atoms are given in Å from the guest, with z along the line, and at the core y normal to {111}. The crystal's nearest neighbours are 2.36 Å apart. A Löwdin charge depends on its basis, and suits only a comparison of the two places.", "clean_core": {"period_ang": 7.7, "in_7.70_ang_of_line": {"rings_of_3_4_5_or_7_atoms": {"5": 4, "7": 8}, "atoms_without_their_four_usual_neighbours": {}}, "shortest_and_longest_bonds_ang": {"Si–Si": [2.29, 2.52]}, "least_and_greatest_bond_angle_deg": [92, 126]}, "at_the_core": {"ang_from_the_core's_middle": 1.0, "clean_site's_Voronoi_volume_percent_over_the_crystal's": 4.7, "clean_site's_neighbours": {"Si": 4}, "electron's_potential_energy_at_the_clean_site_over_the_far_atoms'_eV": -0.16, "nearest_atoms": "4 Si at 2.36–2.55 Å", "ang_off_its_site": 0.02, "host_atoms_that_moved_over_0.3_bonds": 0, "Lowdin_charge_e": -0.23, "moment_added_to_the_cell_muB": 0.0, "charge_correction_eV": 0.06, "atoms": ["Ga 0.00 0.00 0.00", "Si -0.09 -2.34 0.26", "Si -1.58 1.12 1.37", "Si 2.06 0.92 0.94", "Si 0.01 0.03 -2.55", "Si 3.30 0.14 -0.95", "Si 2.14 0.92 -2.81", "Si -1.44 3.33 0.44", "Si 1.06 -3.13 -1.58", "Si -2.33 -2.94 -0.25", "Si -3.68 0.22 1.06", "Si 1.01 -2.96 2.30", "Si -0.09 -2.18 -3.46", "Si 1.98 3.24 1.56", "Si 0.78 4.04 -0.21", "Si 3.24 -2.22 -1.28"]}, "in_the_perfect_crystal": {"nearest_atoms": "4 Si at 2.38 Å", "ang_off_its_site": 0.0, "host_atoms_that_moved_over_0.3_bonds": 0, "Lowdin_charge_e": -0.26, "moment_added_to_the_cell_muB": 0.0, "charge_correction_eV": 0.07, "atoms": ["Ga 0.00 0.00 0.00", "Si 1.12 -0.79 1.94", "Si 1.12 -0.79 -1.94", "Si 0.00 2.38 0.00", "Si -2.24 -0.79 0.00", "Si 0.01 -0.01 3.85", "Si 0.01 -0.01 -3.85", "Si 3.33 -0.01 1.94", "Si 1.12 -3.14 1.94", "Si 2.21 3.16 0.00", "Si -2.24 -3.14 0.00", "Si 1.12 -3.14 -1.94", "Si -3.35 -0.01 1.91", "Si -1.11 3.16 1.91", "Si 3.33 -0.01 -1.94", "Si -3.35 -0.01 -1.92", "Si -1.11 3.16 -1.92"]}}, "run_times": ["r²SCAN relaxation of the host alone in the dipole's cell, with a search for lower electronic states, in our DFT code (576 atoms): 301 s on 32 vCPUs (AMD EPYC).", "a search of a defect's sites and shapes, with the learned potential PET-MAD, 2 runs (576 atoms): 262 to 291 s each on 16 vCPUs (AMD EPYC).", "r²SCAN relaxation of the defect in the dipole's cell, with a search for lower electronic states, in our DFT code, 14 runs (576 atoms): 26 to 53 s each on one H100.", "relaxations with a learned potential, and not DFT, 6 runs (576 atoms): 4 to 8 s each on one shared H100.", "HSE06 single point of the defect in the dipole's cell, with a search for lower electronic states, in our DFT code, 3 runs (576 atoms): 47 to 87 s each on one H100.", "HSE06 single point of the host alone in the dipole's cell, with a search for lower electronic states, in our DFT code (576 atoms): 44 s on one H200.", "r²SCAN relaxation of carriers that the clean core traps, in the dipole's cell, with a search for lower electronic states, in our DFT code, 2 runs (576 atoms): 362 to 719 s each on 32 vCPUs (AMD EPYC).", "dielectric-dependent r²SCAN hybrid single point of the defect in the dipole's cell, with a search for lower electronic states, in our DFT code (576 atoms): 60 s on one H100.", "dielectric-dependent r²SCAN hybrid single point of the host alone in the dipole's cell, with a search for lower electronic states, in our DFT code (576 atoms): 59 s on one H200.", "r²SCAN relaxation of the host alone in the perfect supercell, with a search for lower electronic states, in our DFT code (576 atoms): 321 s on 32 vCPUs (AMD EPYC).", "r²SCAN relaxation of the defect in the perfect supercell, with a search for lower electronic states, in our DFT code, 3 runs (576 atoms): 27 to 67 s each on one H100.", "HSE06 single point of the defect in the perfect supercell, with a search for lower electronic states, in our DFT code (576 atoms): 47 s on one H100.", "HSE06 single point of the host alone in the perfect supercell, with a search for lower electronic states, in our DFT code (576 atoms): 47 s on one H100.", "dielectric-dependent r²SCAN hybrid single point of the defect in the perfect supercell, with a search for lower electronic states, in our DFT code (576 atoms): 61 s on one H100.", "dielectric-dependent r²SCAN hybrid single point of the host alone in the perfect supercell, with a search for lower electronic states, in our DFT code (576 atoms): 56 s on one H200."]}